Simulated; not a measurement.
{"formula": "Sc2O2S", "space_group": "Fddd", "property": "band gap", "method": {"name": "HSE06, without phonons or spin–orbit coupling, but for the values that name the coupling", "program": "our DFT code", "known_error": "In our tests on 150 semiconductors to which it gave 1 to 4 eV, HSE06 missed the measured gap by 0.3 eV on average, and was up to about 1 eV too narrow in ionic ones."}, "structure": {"origin_choice": 2, "cell": {"a": 6.883, "b": 8.759, "c": 9.205}, "sites": [["Sc", "16f", 0.125, 0.4288, 0.125], ["O", "16g", 0.125, 0.125, 0.489], ["S", "8a", 0.125, 0.125, 0.125]], "relaxed_in": "r²SCAN", "starting_structure": "a calculated one from the Alexandria database"}, "values": {"band_gap_eV": 3.73, "gap_type": "direct", "valence_top_at": "Γ", "conduction_bottom_at": "Γ", "least_direct_gap_eV": 3.73, "band_gap_with_spin_orbit_eV": 3.71}, "ground_state": {"method": "r²SCAN", "program": "our DFT code", "energy_above_hull_meV_per_atom": 79, "band_gap_eV": 2.84, "magnetic_order": "none"}, "repeats": [{"of": "relaxation and ground state", "report": ["VASP relaxed Sc₂O₂S again in r²SCAN, from our DFT code's structure but with its own starting spins, with VASP's own PAW files and energies of the elements. Our DFT code's values are in brackets.", "It has space group Fddd, with a = 6.881 Å (6.883 Å), b = 8.756 Å (8.759 Å), c = 9.204 Å (9.205 Å).", "Formation energy: −3.268 eV per atom (−3.259).", "Volume: 13.86 Å³ per atom (13.87).", "Gap in HSE06: 3.72 eV (3.73).", "Gap in r²SCAN: 2.84 eV (2.84).", "For the gap, VASP ran HSE06 on a coarse k-mesh. Its gap is corrected by the change in our DFT code's from that mesh to the ground state's, which is under 0.01 eV."], "run_times": {"this_calculation": ["The learned potential PET-OMat, finite-difference Hessian to precondition DFT's relaxation (10 atoms): 8 s on 4 vCPUs (AMD EPYC).", "Our DFT code, HSE06 single point with band energies (10 atoms, 3×3×3 k-mesh, bands at 1 k-point): 9 s on 16 vCPUs (Intel Xeon)."]}}, {"of": "a study of the band edges with spin–orbit coupling", "report": ["VASP calculated the crystal again in r²SCAN with spin–orbit coupling, self-consistently and with no atom moved. VASP's levels were taken at the k-points of our DFT code's edges. The bands without the coupling are our DFT code's.", "Band gap with the coupling: 2.83 eV, direct, at Γ.", "Without the coupling, neither edge is a threefold level that lies clear of the other bands, so no split-off energy is given.", "The crystal has an inversion, which with time reversal keeps every level twofold, so no band's spins are split."]}], "notes_on_the_results": {"notes": ["The gap with spin–orbit coupling is HSE06's, less the 0.02 eV that the coupling takes from the gap in r²SCAN on this structure.", "The remaining notes are on the crystal's structure and ground state.", "The crystal lies 79 meV per atom above another structure of this formula, a measured one (COD 1537470) in space group P6_3/mmc."]}, "run_times": {"this_property": ["Our DFT code, HSE06 single point (10 atoms, 4×4×4 k-mesh): 13 s on 16 vCPUs (Intel Xeon).", "Our DFT code, r²SCAN+SOC single point with band energies (10 atoms, 4×4×4 k-mesh, with a search for the band edges over many further k-points): 6 s on 16 vCPUs (Intel Xeon).", "Together these used 5.1 vCPU-minutes.", "Of these, the runs added for a study of the band edges with spin–orbit coupling (methods run: r²SCAN+SOC) used 96 vCPU-seconds.", "A calculation may also rest on runs that weren't added for it."]}}